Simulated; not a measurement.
{"material": "amorphous BeO on monolayer WS₂", "family": "amorphous insulators on monolayer channels", "design": {"channel": "WS2", "host": "Be", "guest": null, "share": 0.5, "nitrogen": 0}, "what": "one periodic stack of amorphous BeO and monolayer WS₂, with two interfaces", "formula": "Be84W12H8O88S24", "method": "A stack is periodic, with one perfect trigonal prismatic sheet of 12 formula units between the two faces of a film of the insulator. The film was melted and quenched alone by the learned potential PET-MAD, with every mass set to 25 u, and four hydrogens on each face, which extra anions balance (two H₂O in an oxide). Restraints kept it within 21 Å, the anions apart, and each hydrogen on an anion near its face. That potential, with D3's dispersion, laid the sheet on the film and set the stack's height. Then r²SCAN+rVV10 relaxed its atoms for up to about eight steps at Γ, and r²SCAN at one other k-point lined up the sheet and the film's middle by the potentials at their atoms. The insulator's edges are medians over 6 cells of the glass alone, which PET-MAD quenched and r²SCAN relaxed. They are from PBE0 with 1/ε∞ of exact exchange, in one snapshot of PET-MAD's zero-point and 300 K vibrations. The sheet is cut from the 2H crystal, as r²SCAN+rVV10 relaxes that. Its edges are the free sheet's in HSE06, each moved as spin–orbit coupling moves r²SCAN's. The code is our DFT code, but for the crystal, the spin–orbit shifts and the glass's ε∞, which are VASP's.", "check_against_measurements": {"summary": "This method failed its check, against 20 barriers for holes by photoemission on MoS₂ and WS₂ of one or more layers. A change of insulator was 1.31 eV off (root mean square), where 0.5 was allowed and predicting no change gives 1.28. The values were 1.0 eV off, and the worst, one each of TiO₂ and ZnO, 2.5 eV. Three changes of channel on silica were 0.95 eV off, against 0.57. Six conduction edges by internal photoemission were from 0.4 eV too low to 1.4 eV too high. These figures are from before hydrogen was tethered to the anions in the melt. The channel's gap, which the barrier for electrons subtracts, is unchecked, as are the density, the permittivity and the bonds.", "properties": {}}, "caveats": ["The barriers rest on the dipoles of the film's faces, which the potential and the assumed amount of hydrogen set, and the standard errors leave that out. The potential feels no long-range field, and nothing keeps a film unpolarised. So a stack's barriers are for the film's middle, between faces whose own can differ by 2 eV. An insulator that is grown on a sheet may meet it quite differently, and its screening of the sheet's gap isn't included.", "A stack has a gap if r²SCAN gives it over 0.3 eV at its one k-point. The others are averaged in, and the mean is unsound if they are the majority.", "By our own rule, a cell is partly crystallised if its cations' strongest Bragg peak is over half a perfect crystal's. Glassy ones have 0.15 to 0.4 of it, and some lie between.", "The hybrid's gaps of these glasses can miss those of real films by about 2 eV either way. Silica's is 9.9 eV against a measured 8.9 (Afanas'ev and Stesmans, 2000).", "The quick quench leaves defects in some films, such as molecules of water, or silicon with under four anions."], "this_stack": {"electron_barrier_ev": 4.036, "hole_barrier_ev": 2.21, "r2scan_gap_at_one_k_point_ev": 2.23}, "mean_of_all_stacks": {"electron_barrier_ev": 3.694, "hole_barrier_ev": 2.551, "percent_with_a_gap": 100.0}, "partly_crystallised": false, "strongest_bragg_peak_of_the_cations": 0.162, "closest_pair_across_without_hydrogen": {"atoms": "S–Be", "angstrom": 2.3}, "hydrogens_on_no_anion": 0, "oxygens_with_two_or_more_hydrogens": 0, "quench_ps": 15.3, "structure_from_learned_potential": {"lattice_angstrom": [[10.97, 0.0, 0.0], [-5.485, 9.5, 0.0], [0.0, 0.0, 24.207]], "sites_fractional": [["W", 0.1767, 0.6916, 0.0615], ["S", 0.8433, 0.3588, 0.9971], ["S", 0.843, 0.3598, 0.1254], ["W", 0.3429, 0.0249, 0.0612], ["S", 0.0104, 0.6914, 0.9966], ["S", 0.0097, 0.6919, 0.1258], ["W", 0.1756, 0.1908, 0.062], ["S", 0.8434, 0.8586, 0.9962], ["S", 0.8429, 0.858, 0.1258], ["W", 0.3437, 0.5262, 0.0618], ["S", 0.0102, 0.1913, 0.9975], ["S", 0.0089, 0.1918, 0.1264], ["W", 0.5097, 0.8578, 0.061], ["S", 0.1768, 0.525, 0.9972], ["S", 0.1762, 0.5251, 0.1262], ["W", 0.5105, 0.3591, 0.0611], ["S", 0.1766, 0.0255, 0.9967], ["S", 0.1763, 0.0245, 0.1256], ["W", 0.6763, 0.692, 0.0609], ["S", 0.3416, 0.3582, 0.9979], ["S", 0.3439, 0.3587, 0.126], ["W", 0.8434, 0.0247, 0.0612], ["S", 0.5093, 0.691, 0.9963], ["S", 0.5106, 0.6925, 0.1261], ["W", 0.6773, 0.1925, 0.061], ["S", 0.3428, 0.8582, 0.9967], ["S", 0.3437, 0.8593, 0.1259], ["W", 0.843, 0.5257, 0.0611], ["S", 0.51, 0.1917, 0.9966], ["S", 0.5111, 0.1925, 0.1251], ["W", 0.0095, 0.858, 0.061], ["S", 0.6763, 0.5248, 0.9965], ["S", 0.6765, 0.5265, 0.1254], ["W", 0.01, 0.3583, 0.0615], ["S", 0.677, 0.0255, 0.9962], ["S", 0.6764, 0.0258, 0.1249], ["O", 0.9827, 0.8476, 0.5444], ["O", 0.6736, 0.9894, 0.5947], ["Be", 0.2039, 0.1474, 0.348], ["Be", 0.1387, 0.4277, 0.5041], ["Be", 0.7123, 0.1198, 0.2871], ["Be", 0.1845, 0.2567, 0.7705], ["O", 0.1166, 0.7001, 0.5744], ["O", 0.6041, 0.6984, 0.2747], ["O", 0.2436, 0.7285, 0.3345], ["Be", 0.3457, 0.6697, 0.3385], ["Be", 0.9957, 0.0921, 0.8228], ["Be", 0.5009, 0.3179, 0.2245], ["O", 0.0844, 0.3357, 0.4538], ["Be", 0.1981, 0.223, 0.6457], ["O", 0.79, 0.793, 0.7138], ["Be", 0.861, 0.3822, 0.6512], ["Be", 0.3044, 0.5465, 0.7985], ["O", 0.2504, 0.9006, 0.6669], ["Be", 0.0519, 0.5404, 0.7879], ["O", 0.4682, 0.4277, 0.2616], ["Be", 0.1154, 0.838, 0.553], ["O", 0.2464, 0.4119, 0.7427], ["Be", 0.7493, 0.319, 0.8144], ["Be", 0.0267, 0.4153, 0.4165], ["O", 0.5233, 0.5647, 0.7278], ["O", 0.8493, 0.0284, 0.6669], ["O", 0.157, 0.8962, 0.2488], ["Be", 0.6821, 0.4257, 0.591], ["Be", 0.0994, 0.3704, 0.8523], ["Be", 0.0833, 0.1903, 0.4399], ["O", 0.4196, 0.7128, 0.7765], ["Be", 0.7144, 0.8846, 0.563], ["O", 0.7152, 0.567, 0.3316], ["O", 0.7899, 0.5818, 0.7284], ["Be", 0.4588, 0.5593, 0.2801], ["Be", 0.2915, 0.8692, 0.6083], ["Be", 0.3084, 0.0229, 0.2554], ["Be", 0.6261, 0.4789, 0.2802], ["O", 0.5661, 0.9412, 0.8179], ["O", 0.1303, 0.6555, 0.7415], ["Be", 0.8875, 0.7848, 0.5956], ["Be", 0.3865, 0.32, 0.3842], ["Be", 0.4605, 0.5733, 0.4246], ["O", 0.5635, 0.8185, 0.5202], ["Be", 0.4645, 0.2385, 0.768], ["Be", 0.8145, 0.8877, 0.8355], ["Be", 0.4593, 0.0624, 0.4317], ["O", 0.3195, 0.5371, 0.3038], ["Be", 0.5892, 0.8294, 0.2848], ["Be", 0.749, 0.7379, 0.306], ["Be", 0.3239, 0.3371, 0.8409], ["Be", 0.1639, 0.5914, 0.6918], ["O", 0.3515, 0.3354, 0.6679], ["Be", 0.7728, 0.9773, 0.3763], ["O", 0.6865, 0.4752, 0.4453], ["O", 0.6416, 0.5179, 0.8644], ["O", 0.4918, 0.8217, 0.3298], ["Be", 0.6848, 0.6359, 0.7274], ["Be", 0.1165, 0.9216, 0.6695], ["O", 0.8882, 0.7496, 0.2719], ["Be", 0.6098, 0.6275, 0.5869], ["O", 0.5136, 0.5761, 0.4825], ["O", 0.355, 0.2866, 0.7802], ["O", 0.0434, 0.36, 0.3427], ["O", 0.8353, 0.0389, 0.8353], ["O", 0.0994, 0.9883, 0.3399], ["O", 0.0603, 0.8589, 0.7325], ["O", 0.6596, 0.7545, 0.8353], ["O", 0.4855, 0.4768, 0.3859], ["Be", 0.5596, 0.7997, 0.812], ["O", 0.7825, 0.1171, 0.3459], ["Be", 0.1909, 0.8194, 0.7335], ["Be", 0.4554, 0.6494, 0.5246], ["Be", 0.6483, 0.1727, 0.4921], ["Be", 0.7102, 0.0625, 0.8352], ["O", 0.6576, 0.3918, 0.2385], ["O", 0.5255, 0.0463, 0.5205], ["O", 0.6581, 0.9732, 0.255], ["O", 0.563, 0.8009, 0.6748], ["O", 0.6571, 0.9095, 0.4197], ["O", 0.0094, 0.7196, 0.3501], ["O", 0.8849, 0.4501, 0.7927], ["O", 0.5724, 0.2974, 0.6233], ["Be", 0.4285, 0.8693, 0.7834], ["Be", 0.0315, 0.9502, 0.7719], ["O", 0.2394, 0.223, 0.41], ["Be", 0.4844, 0.1542, 0.3188], ["O", 0.3967, 0.5064, 0.8405], ["Be", 0.5533, 0.3571, 0.8534], ["O", 0.7742, 0.3152, 0.5068], ["O", 0.8006, 0.2405, 0.2436], ["Be", 0.1561, 0.6, 0.5478], ["O", 0.0341, 0.5009, 0.6546], ["O", 0.8687, 0.2628, 0.6121], ["O", 0.1348, 0.3204, 0.6384], ["O", 0.6469, 0.2208, 0.3173], ["Be", 0.9004, 0.7359, 0.7059], ["O", 0.7567, 0.3283, 0.6998], ["Be", 0.4532, 0.2785, 0.6603], ["O", 0.5967, 0.2975, 0.8054], ["Be", 0.7563, 0.3484, 0.2683], ["O", 0.4056, 0.2836, 0.8814], ["Be", 0.1912, 0.3906, 0.3146], ["O", 0.7471, 0.2115, 0.855], ["O", 0.0953, 0.089, 0.4856], ["O", 0.7415, 0.78, 0.6035], ["O", 0.3657, 0.1785, 0.235], ["O", 0.1115, 0.5817, 0.4207], ["Be", 0.3756, 0.8821, 0.3373], ["Be", 0.8709, 0.3645, 0.5584], ["Be", 0.5039, 0.8448, 0.3967], ["O", 0.96, 0.7433, 0.6424], ["Be", 0.2604, 0.6293, 0.4434], ["Be", 0.2575, 0.4337, 0.6756], ["O", 0.4187, 0.9266, 0.4023], ["Be", 0.5548, 0.9303, 0.6456], ["Be", 0.4031, 0.0133, 0.7036], ["O", 0.9655, 0.0978, 0.3928], ["Be", 0.686, 0.8904, 0.4776], ["Be", 0.3427, 0.2729, 0.2818], ["O", 0.9906, 0.3331, 0.8973], ["O", 0.1109, 0.0615, 0.6544], ["Be", 0.8818, 0.6124, 0.3154], ["O", 0.3102, 0.6016, 0.6734], ["O", 0.6201, 0.188, 0.4285], ["O", 0.3891, 0.6604, 0.4081], ["Be", 0.4643, 0.6749, 0.7164], ["O", 0.354, 0.0929, 0.4656], ["Be", 0.7176, 0.2134, 0.3756], ["Be", 0.9686, 0.9647, 0.5132], ["Be", 0.9922, 0.067, 0.6908], ["O", 0.3963, 0.004, 0.2983], ["O", 0.3404, 0.924, 0.7599], ["Be", 0.3927, 0.4099, 0.733], ["Be", 0.3807, 0.0388, 0.5205], ["O", 0.3989, 0.2257, 0.3393], ["Be", 0.6416, 0.5097, 0.3893], ["O", 0.1544, 0.5097, 0.8213], ["O", 0.2026, 0.2583, 0.3046], ["O", 0.5494, 0.0475, 0.6767], ["Be", 0.6176, 0.5198, 0.4947], ["Be", 0.9439, 0.1996, 0.3561], ["Be", 0.558, 0.5953, 0.8467], ["O", 0.8423, 0.4722, 0.5983], ["O", 0.82, 0.9457, 0.5124], ["Be", 0.8062, 0.4557, 0.7389], ["Be", 0.6066, 0.2133, 0.6757], ["O", 0.809, 0.8733, 0.3434], ["Be", 0.9861, 0.6141, 0.618], ["Be", 0.5336, 0.9268, 0.5543], ["Be", 0.0378, 0.3726, 0.6162], ["O", 0.9717, 0.9288, 0.8294], ["O", 0.2692, 0.5939, 0.5068], ["Be", 0.4288, 0.7016, 0.6279], ["O", 0.0522, 0.104, 0.753], ["O", 0.6487, 0.5255, 0.5576], ["Be", 0.2337, 0.1209, 0.4578], ["O", 0.464, 0.613, 0.5871], ["Be", 0.9625, 0.9717, 0.3595], ["O", 0.8603, 0.3666, 0.398], ["O", 0.2673, 0.9544, 0.5612], ["O", 0.8875, 0.4794, 0.2953], ["O", 0.4138, 0.8344, 0.6025], ["O", 0.0503, 0.4363, 0.5519], ["Be", 0.0608, 0.8478, 0.3071], ["Be", 0.803, 0.1046, 0.6264], ["Be", 0.1185, 0.6834, 0.3709], ["Be", 0.9345, 0.4166, 0.3387], ["Be", 0.7363, 0.8577, 0.6699], ["O", 0.1427, 0.2562, 0.836], ["Be", 0.7519, 0.3716, 0.4477], ["O", 0.4552, 0.1852, 0.7094], ["H", 0.1058, 0.9093, 0.2195], ["H", 0.6796, 0.9849, 0.2162], ["H", 0.8795, 0.2606, 0.2209], ["H", 0.8847, 0.7396, 0.2325], ["H", 0.4004, 0.3038, 0.9198], ["H", 0.7365, 0.5665, 0.8504], ["H", 0.993, 0.4168, 0.9104], ["H", 0.8427, 0.2526, 0.8735]]}, "structure_after_r2scan": {"lattice_angstrom": [[10.97, 0.0, 0.0], [-5.485, 9.5, 0.0], [0.0, 0.0, 24.207]], "sites_fractional": [["W", 0.1649, 0.7468, 0.0648], ["S", 0.832, 0.4134, 0.0], ["S", 0.8323, 0.4146, 0.1303], ["W", 0.3293, 0.0789, 0.0651], ["S", 0.9973, 0.7467, 0.0001], ["S", 0.9971, 0.7463, 0.1292], ["W", 0.1644, 0.2457, 0.0657], ["S", 0.8304, 0.9142, 0.0004], ["S", 0.8305, 0.9121, 0.1306], ["W", 0.3304, 0.5805, 0.0648], ["S", 0.997, 0.2442, 0.0023], ["S", 0.9987, 0.247, 0.1307], ["W", 0.4974, 0.9139, 0.0648], ["S", 0.1636, 0.5797, 1.0], ["S", 0.1649, 0.5809, 0.1301], ["W", 0.498, 0.416, 0.0649], ["S", 0.1639, 0.0801, 0.9999], ["S", 0.163, 0.0784, 0.1302], ["W", 0.664, 0.7467, 0.0652], ["S", 0.3295, 0.4129, 0.0001], ["S", 0.3308, 0.4147, 0.1298], ["W", 0.8302, 0.0793, 0.0663], ["S", 0.4977, 0.7472, 1.0], ["S", 0.4969, 0.7468, 0.1298], ["W", 0.667, 0.248, 0.0654], ["S", 0.3308, 0.9137, 0.9998], ["S", 0.3312, 0.9135, 0.1299], ["W", 0.8301, 0.5792, 0.0649], ["S", 0.4993, 0.2469, 0.0015], ["S", 0.4978, 0.2485, 0.1283], ["W", 0.9972, 0.9139, 0.0649], ["S", 0.6644, 0.5812, 0.0], ["S", 0.6646, 0.5807, 0.1302], ["W", 0.9981, 0.4136, 0.0654], ["S", 0.6658, 0.0807, 0.0004], ["S", 0.6622, 0.0797, 0.13], ["O", 0.9893, 0.8461, 0.545], ["O", 0.6812, 0.9826, 0.595], ["Be", 0.153, 0.1248, 0.3492], ["Be", 0.1445, 0.4175, 0.5009], ["Be", 0.7243, 0.1026, 0.2857], ["Be", 0.189, 0.2534, 0.7708], ["O", 0.1027, 0.6812, 0.5664], ["O", 0.5961, 0.6804, 0.2704], ["O", 0.2405, 0.7114, 0.3315], ["Be", 0.3437, 0.6537, 0.3349], ["Be", 0.0005, 0.088, 0.823], ["Be", 0.4891, 0.287, 0.221], ["O", 0.0958, 0.3241, 0.4501], ["Be", 0.2116, 0.2269, 0.6449], ["O", 0.7973, 0.7861, 0.7127], ["Be", 0.8655, 0.3731, 0.6486], ["Be", 0.3109, 0.546, 0.7992], ["O", 0.2638, 0.9055, 0.6681], ["Be", 0.056, 0.5358, 0.787], ["O", 0.4532, 0.4039, 0.2524], ["Be", 0.118, 0.8278, 0.5529], ["O", 0.2511, 0.4079, 0.7425], ["Be", 0.753, 0.3149, 0.8164], ["Be", 0.0344, 0.4004, 0.4118], ["O", 0.5295, 0.5622, 0.7296], ["O", 0.8585, 0.0227, 0.6664], ["O", 0.1599, 0.8621, 0.251], ["Be", 0.6824, 0.4138, 0.5904], ["Be", 0.1037, 0.3693, 0.8521], ["Be", 0.0989, 0.1826, 0.4368], ["O", 0.4264, 0.7116, 0.7772], ["Be", 0.7213, 0.8787, 0.5619], ["O", 0.7043, 0.543, 0.3297], ["O", 0.7945, 0.5741, 0.7301], ["Be", 0.4549, 0.5392, 0.2729], ["Be", 0.3146, 0.884, 0.6112], ["Be", 0.2952, 0.0041, 0.2637], ["Be", 0.5875, 0.4073, 0.2929], ["O", 0.5722, 0.9392, 0.8195], ["O", 0.1308, 0.6505, 0.7398], ["Be", 0.89, 0.7747, 0.5945], ["Be", 0.4, 0.3087, 0.3772], ["Be", 0.4594, 0.5599, 0.4253], ["O", 0.5683, 0.8128, 0.5206], ["Be", 0.4682, 0.2337, 0.7699], ["Be", 0.8193, 0.8845, 0.8366], ["Be", 0.4532, 0.0286, 0.4316], ["O", 0.3179, 0.523, 0.2989], ["Be", 0.5798, 0.8091, 0.2809], ["Be", 0.7353, 0.7052, 0.3025], ["Be", 0.3281, 0.3357, 0.8416], ["Be", 0.1654, 0.5886, 0.6893], ["O", 0.3625, 0.3334, 0.6687], ["Be", 0.7356, 0.9315, 0.3673], ["O", 0.6915, 0.4661, 0.445], ["O", 0.646, 0.5142, 0.8656], ["O", 0.4931, 0.8122, 0.3288], ["Be", 0.6914, 0.6305, 0.7279], ["Be", 0.1425, 0.941, 0.6737], ["O", 0.88, 0.725, 0.2689], ["Be", 0.6129, 0.6199, 0.5869], ["O", 0.5201, 0.5719, 0.4827], ["O", 0.3599, 0.2838, 0.7811], ["O", 0.0406, 0.346, 0.3416], ["O", 0.8416, 0.0366, 0.8377], ["O", 0.0883, 0.9649, 0.332], ["O", 0.0679, 0.8584, 0.7304], ["O", 0.6648, 0.7519, 0.8364], ["O", 0.4837, 0.4658, 0.3875], ["Be", 0.5659, 0.798, 0.8131], ["O", 0.7884, 0.09, 0.3466], ["Be", 0.1956, 0.8152, 0.7346], ["Be", 0.4604, 0.6438, 0.5246], ["Be", 0.6477, 0.159, 0.4885], ["Be", 0.7163, 0.0599, 0.8379], ["O", 0.6382, 0.3481, 0.2417], ["O", 0.5305, 0.0403, 0.5228], ["O", 0.6601, 0.9553, 0.2527], ["O", 0.5707, 0.7961, 0.6755], ["O", 0.6475, 0.8792, 0.4184], ["O", 0.9993, 0.6944, 0.3479], ["O", 0.8894, 0.4414, 0.7927], ["O", 0.5743, 0.2858, 0.6235], ["Be", 0.434, 0.8664, 0.7855], ["Be", 0.0321, 0.9431, 0.7712], ["O", 0.2568, 0.2002, 0.4025], ["Be", 0.5021, 0.1501, 0.3204], ["O", 0.4012, 0.5045, 0.8414], ["Be", 0.5567, 0.3533, 0.855], ["O", 0.776, 0.3019, 0.5029], ["O", 0.815, 0.2237, 0.2408], ["Be", 0.152, 0.5877, 0.5429], ["O", 0.0386, 0.4942, 0.6515], ["O", 0.8758, 0.2534, 0.6106], ["O", 0.1452, 0.3204, 0.6374], ["O", 0.6574, 0.19, 0.315], ["Be", 0.9043, 0.7256, 0.7026], ["O", 0.7647, 0.3226, 0.6984], ["Be", 0.4597, 0.2719, 0.6616], ["O", 0.5998, 0.2918, 0.8077], ["Be", 0.7537, 0.3221, 0.2659], ["O", 0.4082, 0.2827, 0.8831], ["Be", 0.1899, 0.3801, 0.3127], ["O", 0.751, 0.2082, 0.858], ["O", 0.1034, 0.0779, 0.4806], ["O", 0.7453, 0.7732, 0.6019], ["O", 0.3457, 0.1505, 0.236], ["O", 0.1095, 0.5656, 0.4179], ["Be", 0.366, 0.8655, 0.3413], ["Be", 0.8717, 0.3493, 0.5554], ["Be", 0.4927, 0.8143, 0.3976], ["O", 0.9502, 0.718, 0.6397], ["Be", 0.2609, 0.6242, 0.4407], ["Be", 0.2596, 0.434, 0.6767], ["O", 0.3984, 0.883, 0.4084], ["Be", 0.5637, 0.9254, 0.6467], ["Be", 0.413, 0.0107, 0.7065], ["O", 0.0035, 0.0974, 0.3824], ["Be", 0.6877, 0.8773, 0.4766], ["Be", 0.3219, 0.2577, 0.2701], ["O", 0.9994, 0.3431, 0.8983], ["O", 0.1254, 0.0666, 0.655], ["Be", 0.869, 0.5878, 0.3127], ["O", 0.3144, 0.5999, 0.674], ["O", 0.6125, 0.1471, 0.4251], ["O", 0.3837, 0.6389, 0.4047], ["Be", 0.4727, 0.6729, 0.7175], ["O", 0.3543, 0.0686, 0.4643], ["Be", 0.718, 0.1881, 0.3761], ["Be", 0.9752, 0.9583, 0.511], ["Be", 0.0022, 0.0673, 0.6904], ["O", 0.3842, 0.0001, 0.3112], ["O", 0.3443, 0.9192, 0.762], ["Be", 0.3985, 0.4069, 0.7329], ["Be", 0.3835, 0.0262, 0.5207], ["O", 0.4806, 0.2743, 0.3342], ["Be", 0.638, 0.4936, 0.3889], ["O", 0.1601, 0.5082, 0.8205], ["O", 0.198, 0.2447, 0.3031], ["O", 0.5564, 0.0417, 0.6779], ["Be", 0.6219, 0.5124, 0.4944], ["Be", 0.9475, 0.182, 0.354], ["Be", 0.5631, 0.5922, 0.8471], ["O", 0.8406, 0.4543, 0.5949], ["O", 0.8254, 0.9396, 0.5098], ["Be", 0.8135, 0.4489, 0.7381], ["Be", 0.6139, 0.2074, 0.6759], ["O", 0.7978, 0.8456, 0.3413], ["Be", 0.9816, 0.6007, 0.6128], ["Be", 0.5411, 0.9218, 0.5552], ["Be", 0.0445, 0.3664, 0.6135], ["O", 0.9751, 0.923, 0.8289], ["O", 0.2705, 0.5862, 0.5038], ["Be", 0.4329, 0.6961, 0.6282], ["O", 0.057, 0.1002, 0.7532], ["O", 0.6499, 0.5154, 0.5576], ["Be", 0.2404, 0.1018, 0.4527], ["O", 0.4671, 0.6071, 0.5872], ["Be", 0.9517, 0.9439, 0.3548], ["O", 0.857, 0.348, 0.397], ["O", 0.2709, 0.945, 0.5625], ["O", 0.88, 0.4573, 0.2928], ["O", 0.4216, 0.8315, 0.6038], ["O", 0.0519, 0.4221, 0.548], ["Be", 0.0496, 0.8198, 0.3034], ["Be", 0.8116, 0.0974, 0.6257], ["Be", 0.1137, 0.6649, 0.3679], ["Be", 0.9273, 0.3997, 0.3378], ["Be", 0.7436, 0.8517, 0.6694], ["O", 0.1455, 0.2537, 0.8363], ["Be", 0.7701, 0.3766, 0.4475], ["O", 0.4628, 0.1808, 0.7115], ["H", 0.1169, 0.8454, 0.2152], ["H", 0.7117, 0.9661, 0.2192], ["H", 0.9116, 0.2653, 0.2302], ["H", 0.8736, 0.7116, 0.2296], ["H", 0.4074, 0.3087, 0.921], ["H", 0.741, 0.5622, 0.8513], ["H", 0.0017, 0.4305, 0.9053], ["H", 0.8468, 0.2515, 0.8759]]}, "definitions": "The barrier for holes is the channel's valence edge less the insulator's, and that for electrons is the insulator's conduction edge less the channel's. By our own rule, the glass's valence edge passes over one filled level for every 20 anions, which in oxides usually puts it 0.2 to 0.7 eV under the highest, and with nitrogen can put it further. Its conduction edge passes over up to as many empty levels that are spread over fewer than ten atoms.", "run_times": ["r²SCAN and HSE06 on the channel in our DFT code, 2 runs (3 to 12 atoms): 22 to 28 s each on 16 vCPUs (AMD EPYC, Intel Xeon).", "melt, quench and vibrations of the glass with PET-MAD, 6 runs (152 atoms): 3,662 to 5,825 s each on 4 vCPUs (AMD EPYC).", "r²SCAN relaxation of the glass in our DFT code, 6 runs (152 atoms): 61 to 230 s each on 16 vCPUs (AMD EPYC, Intel Xeon).", "levels of the glass in our DFT code, once with HSE06 and twice with dielectric-dependent PBE0, 6 runs (152 atoms): 126 to 235 s each on 16 vCPUs (AMD EPYC, Intel Xeon).", "melt and quench of the film with PET-MAD, 16 runs (180 atoms): 1,250 to 4,261 s each on 4 vCPUs (AMD EPYC, Intel Xeon).", "relaxation of the sheet on the film with PET-MAD and D3, 16 runs (216 atoms): 903 to 1,410 s each on 4 vCPUs (AMD EPYC).", "r²SCAN+rVV10 relaxation of the stack in our DFT code, 16 runs (216 atoms): 51 to 96 s each on 16 vCPUs (AMD EPYC, Intel Xeon)."]}